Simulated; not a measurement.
{"formula": "Cu3Ag", "space_group": "C2/m", "property": "optical response and colour of a metal", "method": {"name": "r²SCAN", "program": "dft", "known_error": "In our tests on 21 metals, its reflectance near 633 nm missed the measured one by 4 percentage points in the median, but by 19 to 28 in copper, TiN and AuAl₂, and in an earlier test by 38 in VN."}, "notes": ["The spectrum is that of independent particles, without local fields or spin–orbit coupling. The free electrons' damping isn't calculated, but taken as 0.1 eV. The transitions between bands are smeared by 0.1 eV, and their lifetimes, which would smooth peaks and dips, are left out.", "A reflectance is a flat surface's at normal incidence, and the colour is that of its mirror reflection in daylight. They and ε are means over polarisations. The film is free-standing and has that mean ε, and the sunlight is AM1.5G. The sphere is far smaller than the wavelength, and a value for a range is a mean over photon energy.", "r²SCAN puts the filled d bands of Cu and Ag too high, so any transitions from them begin too low, in a true metal by some tenths of an eV.", "The lowest plasmon is taken as the first energy at which ε₁ rises through zero with an ε₂ under 2, or under 5 if that zero is sharp."], "caution": "The crystal's structure or ground state is in some doubt; see the notes after the results.", "structure": {"cell": {"a": 8.396, "b": 3.672, "c": 7.446, "beta": 115.26}, "sites": [["Cu", "4i", 0.1241, 0, 0.1694], ["Cu", "4i", 0.1327, 0, 0.7128], ["Cu", "4i", 0.3727, 0, 0.0554], ["Ag", "4i", 0.3806, 0, 0.5748]], "relaxed_in": "r²SCAN", "starting_structure": "a calculated one from the Open Quantum Materials Database"}, "values": {"unscreened_plasma_energy_of_free_electrons_eV": 8.72, "least_unscreened_plasma_energy_over_polarisations_eV": 8.38, "polarisation_of_plasmon_and_onset": "none, as they are those of the mean ε", "lowest_plasmon_eV": null, "interband_onset_eV": null, "reflectance_percent": {"450 nm": 56, "550 nm": 67, "633 nm": 76, "650 nm": 79}, "permittivity_at_633_nm": {"ε1": -11, "ε2": 6.3}, "interband_ε2": {"0.5 eV": 34, "0.75 eV": 7.7, "1 eV": 2.8, "1.25 eV": 1.4, "1.5 eV": 0.82, "2 eV": 5.7, "3 eV": 6.1, "5 eV": 5.4}, "plasmonic_quality_−ε1/ε2_at_633_nm": 1.7, "colour_CIELAB": {"L*": 86, "a*": 2, "b*": 10, "C*": 10}, "sunlight_absorbed_by_an_opaque_piece_percent": 18, "daylight_through_a_10_nm_film_percent": 44, "width_of_hyperbolic_range_eV": 0.0, "absorption_of_a_small_sphere_in_water_um2_per_um3": {"400 to 700 nm": 31, "700 to 1350 nm": 0.87}, "mean_interband_ε2_from_800_to_2500_nm": 6.2}, "ground_state": {"method": "r²SCAN", "program": "dft", "energy_above_hull_meV_per_atom": 86, "magnetic_order": "none"}, "notes_on_the_results": {"notes": ["The free electrons' plasma energy is 8.72 eV (8.9 along b, 8.9 at 13° from a and 8.4 at 12° from c). The mean ε₁ first rises through zero at 8.68 eV, but with an ε₂ of 2.2 that is too damped to count as a plasmon. With such a loss a zero counts only if its width is under a fifth of its energy, and this one's width is more than that energy. The mean ε has no plasmon up to 22 eV.", "Up to 8 eV, the mean ε₂ of the transitions between bands has a local peak of 6.5 at 2.3 eV. It is already over 1 at 0.3 eV, the lowest energy that is looked at, so no onset is given. But it falls under 1 higher up. Counting only energies below 5 eV, it stays there longest from 1.40 eV, and that stretch ends at 1.65 eV.", "The absorption of a small sphere of it in water has no strong, clear peak between 0.5 and 5 eV, but rises to 92 μm² per μm³ by 5 eV. The sphere's plasmon needs ε₁ near −3.5 and a small ε₂.", "The remaining notes are on the crystal's structure and ground state.", "Another structure of this formula, one from OQMD in space group P4/nmm, lies 29 meV per atom below the crystal."]}, "run_times": {"this_property": ["r²SCAN single point with independent-particle optics (8 atoms, 576 k-points, 288-point k-mesh for the optics, 113 bands, k·p interpolation between the k-points): 2.4 min on 4 vCPUs (AMD EPYC)."]}}